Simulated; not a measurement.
{"material": "amorphous SiO₂/largely crystalline HfO₂ with an oxide layer of 75% Li and 25% Ca", "family": "dipole layers between amorphous silica and largely crystalline hafnia", "design": {"dopant": "Li", "codopant": "Ca", "share": 25}, "added_cations_1e14_per_cm2": {"Ca": 1.81, "Li": 5.44}, "method": "Learned potentials made this structure. NEP89 quenched the two films, and PET-MAD relaxed them, and then, with every mass set to 25 u, melted the middle of the stack at 5000 K, held it at 3200 K for 4.5 ps, cooled it to 1400 K in 9 ps and then to 100 K, and relaxed it. r²SCAN at 500 eV (PAW, Γ point, dipole correction) then relaxed it for up to 12 steps, towards 0.12 eV/Å. Atoms tagged 0 stayed where the potentials put them, and those tagged 2 moved as one body. The undoped stacks' and crystalline oxides' values were calculated beforehand in the DFT code, with the same PAW files. A threshold shift is the vacuum step of a blank, which is the same stack with a layer of HfO₂, less this stack's.", "check_against_measurements": "This method missed its check: for six elements, differences between mean shifts were 0.32 V off, where 0.25 was allowed and predicting no change gives 0.44. That supports a large change's direction, and not its size. The other quantities are unchecked. No measured shift was compared for Ca. No measured shift was compared for Li.", "limits": "There is no silicon channel, gate metal or fixed charge, and the layer was put at the interface by hand. The potentials have no explicit long-range electrostatics. PET-MAD's energies favour large dipoles more than r²SCAN's do, so it probably exaggerates differences between layers. The slab's free faces can set its gap. The melt's height is fixed by an assumed volume for each oxide, which the added thickness mostly repeats.", "note": "This is one small glass. Its step scatters from glass to glass by 0.6 to 1.2 V, depending on the layer, so only the mean of many is a prediction. A state's shares are as the DFT code divides it among the atoms, and another division would give other shares.", "zero_of_the_shifts": "The blank only adds HfO₂ to HfO₂, which should shift nothing, yet its vacuum step lies 0.26 ± 0.05 V from that of the stack with no layer, for an unknown cause. So the zero of these shifts is unsure by about that much, and those from the blank were mostly more negative than the measured ones.", "threshold_shift_of_all_cells_V": {"mean": -0.872, "standard_error": 0.086, "cells": 127, "mean_from_the_stack_with_no_layer": -0.613}, "r2SCAN": {"vacuum_step_hafnia_less_silica_eV": -1.044, "slab_gap_eV": 4.295, "highest_filled_state_shares": {"O": 0.93, "Si": 0.0, "Hf": 0.04, "Ca": 0.01, "Li": 0.01}, "lowest_empty_state_shares": {"O": 0.41, "Si": 0.0, "Hf": 0.58, "Ca": 0.0, "Li": 0.0}, "threshold_shift_V": 0.16, "largest_force_left_eV_per_angstrom": 0.073, "dopants": {"Ca": {"effective_coordination_number": 4.45, "oxygen_bond_angstrom": 2.309, "share_of_its_oxygens_on_Si": 0.71, "share_of_its_oxygens_on_Hf": 0.29}, "Li": {"effective_coordination_number": 2.97, "oxygen_bond_angstrom": 1.942, "share_of_its_oxygens_on_Si": 0.53, "share_of_its_oxygens_on_Hf": 0.58}}, "Si_O_Si_bridges": 43, "oxygens_on_one_Si": 10, "O_O_bonds": 0}, "structure_from_the_learned_potentials": {"cell_angstrom": [10.5, 10.5, 28.0], "elements": "O Si O O O O Si O O O Si O O Si O O Si Si Si O O Si O O O Si Si O Si O O O Si O O Si Si O O Si O Si O Si O O O O Si Si O O Si O O Si O O Si O O O O O O O Si O O O Si O O O Hf O O O O O Hf O O Hf O O Hf O O O Hf O O O Hf O O O Hf O Hf O O O O O O O O O O O Hf O O Hf Hf Hf O O Hf O O Hf Hf Hf Hf Hf Hf Hf O O O Hf Hf Hf O O O O O O Hf O Ca Li O Li Li Li O Li O Li O Ca O", "tags": "0100100010110011011101001011001101001001100010000001001000010111011011111122122211121122122121122121112221121222221121222221212221111111211112121111111111111", "positions_angstrom": [[7.891, 5.193, 6.479], [9.337, 1.786, 10.531], [6.822, 0.282, 8.209], [1.609, 0.13, 8.159], [1.952, 1.259, 10.342], [0.536, 1.276, 6.038], [8.693, 3.921, 7.143], [8.406, 7.182, 8.18], [3.353, 9.173, 12.063], [0.491, 7.145, 8.072], [8.872, 4.663, 10.244], [7.794, 1.752, 10.047], [2.058, 3.404, 5.529], [9.74, 7.282, 9.119], [9.7, 6.088, 10.272], [7.039, 8.804, 10.051], [4.563, 2.6, 8.418], [1.525, 1.947, 15.612], [2.307, 7.955, 11.709], [7.343, 4.903, 10.708], [5.439, 8.671, 7.912], [9.915, 9.326, 11.32], [3.94, 5.146, 5.39], [1.858, 6.798, 5.8], [2.753, 7.691, 10.091], [4.308, 0.776, 6.089], [6.009, 5.774, 11.004], [0.876, 2.191, 14.195], [6.03, 9.64, 9.062], [7.02, 7.79, 6.006], [6.132, 9.481, 12.472], [4.408, 0.823, 12.986], [7.302, 1.797, 8.475], [9.847, 8.746, 9.8], [4.41, 7.724, 5.644], [0.564, 7.515, 6.476], [7.079, 8.499, 11.636], [9.622, 7.086, 5.848], [4.414, 2.258, 5.34], [3.582, 4.016, 10.957], [9.749, 0.487, 11.461], [1.221, 1.483, 8.962], [6.127, 2.892, 8.515], [3.434, 6.524, 6.126], [4.906, 4.776, 11.704], [3.928, 3.719, 7.463], [5.436, 10.142, 5.732], [4.317, 1.161, 7.68], [8.194, 6.815, 6.6], [3.628, 3.622, 5.874], [8.135, 2.38, 7.191], [6.775, 8.666, 18.714], [0.884, 2.815, 6.458], [3.536, 6.479, 7.736], [10.112, 1.565, 9.142], [1.424, 10.497, 6.537], [8.848, 4.271, 8.704], [2.868, 0.084, 5.801], [5.616, 8.594, 6.295], [9.536, 3.365, 11.064], [0.703, 9.109, 6.219], [6.527, 6.985, 11.962], [2.944, 5.093, 9.927], [4.929, 10.336, 9.969], [10.112, 3.799, 6.37], [4.139, 2.777, 10.002], [3.581, 6.468, 9.348], [1.507, 2.741, 7.974], [5.182, 6.428, 9.763], [8.64, 8.673, 12.113], [4.595, 9.735, 12.992], [2.354, 6.635, 12.57], [7.088, 8.754, 15.936], [10.0, 8.566, 18.18], [10.1, 0.66, 21.13], [8.352, 10.044, 20.844], [8.292, 0.747, 17.113], [6.6, 9.722, 22.655], [8.351, 7.32, 20.651], [8.348, 2.071, 20.644], [1.222, 7.385, 18.501], [3.084, 4.899, 14.937], [6.524, 5.922, 15.179], [4.849, 8.575, 22.232], [10.128, 0.996, 19.081], [6.61, 3.442, 18.704], [1.349, 8.576, 22.236], [1.349, 4.798, 20.846], [4.724, 6.343, 16.925], [4.849, 10.045, 20.841], [8.349, 3.322, 22.23], [1.336, 5.923, 17.127], [8.35, 4.796, 20.844], [4.736, 8.939, 17.175], [8.45, 7.46, 18.564], [3.101, 2.029, 22.6], [3.104, 7.28, 22.608], [6.5, 6.108, 18.873], [6.6, 5.909, 21.135], [1.463, 3.334, 16.528], [9.995, 4.886, 16.904], [9.992, 5.133, 15.002], [4.847, 4.797, 20.845], [6.596, 7.281, 22.603], [6.599, 2.03, 22.598], [10.154, 3.431, 18.452], [0.87, 8.83, 11.847], [4.846, 7.322, 20.648], [2.997, 1.242, 15.449], [4.847, 2.071, 20.644], [10.096, 2.028, 22.603], [1.349, 10.046, 20.843], [3.099, 0.66, 21.129], [1.346, 7.324, 20.654], [4.478, 8.836, 14.342], [8.378, 2.242, 18.452], [8.351, 8.574, 22.234], [3.116, 4.837, 16.834], [3.098, 9.722, 22.656], [1.346, 2.073, 20.646], [4.848, 3.322, 22.23], [10.101, 9.721, 22.659], [10.097, 7.279, 22.612], [4.937, 7.453, 18.608], [10.099, 5.912, 21.138], [1.253, 2.259, 18.536], [1.348, 3.324, 22.232], [6.601, 0.658, 21.128], [3.098, 5.912, 21.137], [6.643, 4.862, 17.077], [10.04, 6.126, 19.038], [3.076, 3.404, 18.525], [3.107, 0.812, 18.844], [3.182, 10.394, 17.06], [5.577, 7.645, 15.494], [4.913, 2.393, 18.486], [6.599, 4.47, 22.658], [8.233, 3.64, 16.817], [6.556, 0.927, 19.051], [2.142, 8.806, 17.507], [3.143, 6.472, 19.011], [10.099, 4.469, 22.66], [6.638, 10.179, 17.354], [3.097, 4.47, 22.66], [2.204, 1.335, 12.544], [10.046, 10.344, 17.555], [1.083, 0.913, 16.868], [3.756, 5.48, 13.304], [4.668, 2.091, 15.296], [5.113, 1.204, 11.192], [2.661, 3.548, 12.148], [3.103, 10.132, 9.768], [4.956, 3.683, 16.752], [8.407, 6.145, 14.915], [5.086, 0.987, 16.942], [1.194, 4.642, 13.67], [8.406, 6.215, 16.998]]}, "structure_after_r2SCAN": {"cell_angstrom": [10.5, 10.5, 28.0], "elements": "O Si O O O O Si O O O Si O O Si O O Si Si Si O O Si O O O Si Si O Si O O O Si O O Si Si O O Si O Si O Si O O O O Si Si O O Si O O Si O O Si O O O O O O O Si O O O Si O O O Hf O O O O O Hf O O Hf O O Hf O O O Hf O O O Hf O O O Hf O Hf O O O O O O O O O O O Hf O O Hf Hf Hf O O Hf O O Hf Hf Hf Hf Hf Hf Hf O O O Hf Hf Hf O O O O O O Hf O Ca Li O Li Li Li O Li O Li O Ca O", "tags": "0100100010110011011101001011001101001001100010000001001000010111011011111122122211121122122121122121112221121222221121222221212221111111211112121111111111111", "positions_angstrom": [[7.891, 5.193, 6.479], [9.333, 1.793, 10.522], [6.822, 0.282, 8.209], [1.609, 0.13, 8.159], [1.928, 1.296, 10.364], [0.536, 1.276, 6.038], [8.693, 3.921, 7.143], [8.406, 7.182, 8.18], [3.34, 9.258, 11.956], [0.491, 7.145, 8.072], [8.878, 4.67, 10.24], [7.79, 1.761, 10.043], [2.058, 3.404, 5.529], [9.74, 7.282, 9.119], [9.711, 6.093, 10.272], [7.03, 8.817, 10.066], [4.563, 2.6, 8.418], [1.682, 2.567, 15.634], [2.311, 8.031, 11.644], [7.345, 4.927, 10.68], [5.439, 8.671, 7.912], [9.892, 9.333, 11.311], [3.94, 5.146, 5.39], [1.858, 6.798, 5.8], [2.742, 7.738, 10.04], [4.308, 0.776, 6.089], [6.019, 5.802, 10.971], [0.929, 2.648, 14.251], [6.03, 9.64, 9.062], [7.02, 7.79, 6.006], [6.102, 9.467, 12.523], [4.368, 0.973, 12.728], [7.302, 1.797, 8.475], [9.812, 8.752, 9.794], [4.41, 7.724, 5.644], [0.564, 7.515, 6.476], [7.058, 8.518, 11.651], [9.622, 7.086, 5.848], [4.414, 2.258, 5.34], [3.583, 4.08, 10.949], [9.724, 0.489, 11.454], [1.221, 1.483, 8.962], [6.127, 2.892, 8.515], [3.434, 6.524, 6.126], [4.918, 4.816, 11.682], [3.928, 3.719, 7.463], [5.436, 10.142, 5.732], [4.317, 1.161, 7.68], [8.194, 6.815, 6.6], [3.628, 3.622, 5.874], [8.135, 2.38, 7.191], [7.024, 9.416, 18.585], [0.884, 2.815, 6.458], [3.536, 6.479, 7.736], [10.108, 1.566, 9.135], [1.424, 10.497, 6.537], [8.848, 4.271, 8.704], [2.868, 0.084, 5.801], [5.616, 8.594, 6.295], [9.527, 3.368, 11.056], [0.703, 9.109, 6.219], [6.519, 7.001, 11.949], [2.942, 5.137, 9.908], [4.948, 10.363, 9.967], [10.112, 3.799, 6.37], [4.128, 2.822, 9.996], [3.581, 6.506, 9.336], [1.507, 2.741, 7.974], [5.182, 6.467, 9.747], [8.621, 8.687, 12.127], [4.545, 9.904, 12.872], [2.443, 6.739, 12.532], [7.174, 9.68, 15.721], [10.243, 9.289, 18.119], [10.301, 1.453, 21.131], [8.554, 10.837, 20.844], [8.511, 1.523, 17.11], [6.802, 10.515, 22.656], [8.552, 8.114, 20.652], [8.549, 2.864, 20.644], [1.453, 8.089, 18.506], [3.31, 5.269, 14.92], [6.72, 6.697, 15.22], [5.05, 9.368, 22.233], [10.319, 1.753, 19.08], [6.83, 4.22, 18.733], [1.55, 9.369, 22.237], [1.55, 5.591, 20.846], [4.852, 7.096, 16.91], [5.05, 10.838, 20.841], [8.55, 4.115, 22.23], [1.564, 6.65, 17.086], [8.551, 5.589, 20.844], [4.963, 9.702, 17.139], [8.692, 8.216, 18.557], [3.302, 2.822, 22.6], [3.305, 8.074, 22.609], [6.679, 6.894, 18.857], [6.801, 6.702, 21.135], [1.577, 3.987, 16.496], [10.201, 5.616, 16.875], [10.187, 5.806, 14.972], [5.048, 5.59, 20.845], [6.797, 8.074, 22.604], [6.8, 2.823, 22.598], [10.358, 4.19, 18.456], [0.844, 8.82, 11.822], [5.047, 8.115, 20.649], [3.186, 1.944, 15.423], [5.048, 2.864, 20.644], [10.297, 2.821, 22.603], [1.55, 10.839, 20.844], [3.3, 1.453, 21.129], [1.547, 8.117, 20.654], [4.341, 9.215, 14.331], [8.576, 3.01, 18.457], [8.552, 9.367, 22.235], [3.317, 5.521, 16.808], [3.299, 10.515, 22.657], [1.547, 2.866, 20.647], [5.049, 4.115, 22.23], [10.302, 10.514, 22.66], [10.298, 8.072, 22.612], [5.096, 8.209, 18.586], [10.3, 6.705, 21.138], [1.434, 2.99, 18.537], [1.549, 4.117, 22.232], [6.802, 1.452, 21.129], [3.299, 6.705, 21.137], [6.862, 5.641, 17.099], [10.257, 6.876, 19.042], [3.256, 4.145, 18.452], [3.339, 1.588, 18.868], [3.413, 11.151, 17.098], [5.738, 8.412, 15.48], [5.142, 3.152, 18.505], [6.8, 5.263, 22.658], [8.432, 4.404, 16.828], [6.75, 1.694, 19.035], [2.476, 9.539, 17.699], [3.347, 7.177, 19.04], [10.3, 5.262, 22.66], [6.852, 10.958, 17.276], [3.298, 5.263, 22.66], [2.166, 1.59, 12.602], [10.229, 11.092, 17.57], [1.328, 1.558, 16.925], [3.964, 5.857, 13.303], [4.747, 3.042, 15.44], [5.104, 1.353, 11.054], [2.627, 3.681, 12.13], [3.121, 10.204, 9.939], [5.198, 4.449, 16.788], [8.607, 6.853, 14.865], [5.274, 1.771, 16.94], [1.336, 5.014, 13.682], [8.637, 6.982, 16.978]]}, "run_times": ["melt and quench of 2 cells with the learned potential PET-MAD, 64 runs (157 atoms): 1,968 to 5,883 s each on 4 vCPUs (AMD EPYC, Intel Xeon).", "r²SCAN relaxation, 127 runs (157 atoms): 94 to 970 s each on 16 vCPUs (AMD EPYC, Intel Xeon).", "HSE06 single point, 4 runs (157 atoms): 369 to 795 s each on 16 vCPUs (AMD EPYC, Intel Xeon)."]}